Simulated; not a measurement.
{"film": "amorphous In–Ga–Zn oxide (In:Ga:Zn = 1:2:1)", "defect": "one added H", "method": "Plane-wave PAW DFT in VASP 6.6.1, with the potentials In_d, Ga_d_GW, Zn, O and H, at 450 eV, in a periodic amorphous cell of about 72 metal atoms, made self-consistent at the one k-point (¼, ¼, ¼). Each run begins with a rough one in PBEsol, which in a charged cell gives a BRMIX warning, as it starts from neutral atoms. Every run is a single point at a structure that r²SCAN relaxed in our DFT code, in a cell that a learned potential had quenched. A defect's structure is a minimum from a search about one site. It needn't be the lowest there, nor its charge the stable one. The cell has one defect for about 100 O, and a uniform background cancels any charge. Its O are matched to the perfect film's by the least movement, which also names any vacant site, and a distance from the defect is from the nearest of that site and its H. r²SCAN and LAK are meta-GGAs, and HSE06 is a screened hybrid. A shift is a core electron's binding energy, as XPS sees it, less its element's mean in the perfect cell. An initial-state shift has no hole, and is that of the depth of r²SCAN's 1s level, for the metals too. A shift with the hole comes from the cost in total energy of taking an electron from one atom's O 1s, In 3d, Ga 2p or Zn 2p shell and out of the cell, while the valence electrons relax, without spin, and the atoms and the other core electrons are held. That cost less the 1s level's depth is set against its mean over eight O, or two atoms of that metal, drawn at random from the perfect cell, and the difference is added to the initial-state shift. A defect's cell is aligned with the perfect one on the levels of the half of the atoms that lie furthest from the defect. The atoms described are any hydroxyl's O, the nearest metal to any H on metal and, where electrons are trapped, the nearby metal or pair of metals whose spheres gain most s electrons in r²SCAN. Beside an H, those must also match the metals that hold the electrons in our DFT code. If that leaves no O or no metal, the most changed one is added, which is that within 4 Å whose 1s level the defect moves most, up or down. In, Ga and Zn count as bonded to O within 2.65, 2.35 and 2.5 Å, and to H within 2.45, 2.2 and 2.25, and H to O within 1.3.", "film's_making": "The film is modelled by 8 cubic, periodic and stoichiometric cells of 171 atoms, with no surface and no hydrogen of their own. A learned potential cooled each from a melt, at 10 K/ps from 1,900 to 700 K, at no pressure. r²SCAN relaxed the cells to zero pressure, though a cube keeps a shear stress of about 1 GPa, and aged them: it put a vacancy (neutral, and +2) or a proton at each O, or a hydride beside each metal atom, relaxed, undid that and relaxed again, and kept any form that was over 0.04 eV lower with no O–O or metal–metal bond. A wider search can still find lower ones. A sputtered or ALD film isn't made so, and its structure may differ.", "known_errors": "An initial-state shift can have the wrong sign beside a defect: in our first 450 or so defects, r²SCAN's hole added 0.4 to 1.0 eV at a hydroxyl, and took 0.3 to 1.0 eV from a metal with trapped electrons, 0.2 ± 0.1 from a hydride's metal and 0.1 ± 0.2 from an O beside a vacancy. Beside a charged defect that was alone, with no free carriers, the shifts would be roughly 0.2 eV higher for each positive charge and lower for each negative one, which can be 100% of them, and that isn't added. The few drawn atoms leave the zero of the shifts with a hole unsure by about 0.04 eV, or 8% of a shift of 0.5 eV. In five defects' cells, a cutoff of 600 eV or four k-points moved r²SCAN's shifts by at most 0.01 eV, or 2% of their mean size. Between gases, such shifts were within about 5% of those of PySCF with all electrons, though each metal had only two or three gases. No larger cell was tried, and no second code has repeated a film.", "lab_check": "Against hydroxyls' measured O 1s shifts in eight crystalline hydroxides and oxyhydroxides, r²SCAN's were 14% (0.16 eV) off on average, mostly too small, which passes our bar of 25%. LAK's and HSE06's were 12% off. In amorphous InGaZnO₄, ZnGa₂O₄ and ZnAl₂O₄, seven separations of O 1s from a metal's line, less the same in that metal's own oxide, were 92% (0.23 eV) off in r²SCAN, which misses that bar, though the sources themselves scatter by 0.1 to 0.3 eV. The shifts of metal–metal bonds in GaSe and InSe had the right sign and were 33% too small, but are too few for a test. No shift at a vacancy or a hydride was checked.", "series": "XPS shifts: added H atoms in amorphous In–Ga–Zn oxide (In:Ga:Zn = 1:2:1)", "cell": {"name": "cell 6, site 119", "atoms_with_no_defect": "In18 Ga36 Zn18 O99", "side_Å": 13.02, "film's_density_g/cm³": 5.66}, "charge": "−1", "hydrogen_is": "a hydroxyl", "atoms_within_4_Å_of_the_defect_or_described_below,_by_their_numbers_in_this_cell,_xyz_in_Å": "H 171: 0.00 0.00 0.00; O 75: 0.96 -0.02 0.13; O 95: -0.95 0.49 1.62; Ga 53: 0.85 0.33 2.07; Ga 39: 1.67 -0.78 -1.44; O 155: -0.02 -1.44 -1.98; O 146: -1.36 1.29 -1.70; Zn 70: -1.85 -0.63 -2.02; Zn 64: -1.68 2.18 1.14; In 14: 0.52 2.40 -1.78; Ga 21: -0.13 -2.97 -0.90; O 97: -0.21 -2.95 0.95; O 83: 1.95 0.97 -2.21; O 119: 1.96 1.86 1.78; Zn 68: -2.30 -0.68 2.22; O 165: 1.94 -2.62 -0.63; O 170: 1.89 -1.13 2.55; O 167: -3.61 -0.57 -0.73; In 2: 1.86 -2.94 1.54; O 157: -2.12 -2.84 -1.42; O 130: 3.81 0.12 -0.31; Ga 25: 3.50 1.45 0.94; O 141: -0.37 3.53 1.70; In 9: 0.85 4.40 0.21", "about_this_form": ["Its H is bonded as at charge +1, and metals nearby trap the two further electrons. Except in Ga-rich films with no In, such forms nearly always lie over their site's form at +1 in HSE06, even with the Fermi level at the conduction edge.", "The film doesn't go back once this defect is undone, so its changes include a lasting rearrangement."], "atoms": [{"line": "O 1s of atom 75", "is": "a hydroxyl's O", "neighbours_(and_how_many_O_each_metal_has)": "Ga at 1.88 Å (5 O), Ga at 1.98 Å (5 O); H at 0.969 Å", "from_the_defect_Å": 0.97, "in_the_perfect_film": "Zn at 2.00 Å (5 O), In at 2.05 Å (4 O), In at 2.10 Å (6 O), Zn at 2.33 Å (5 O)", "moved_from_there_Å": 3.67, "initial-state_shift_in_r²SCAN_eV": -0.16, "of_which_the_change_from_the_perfect_film_eV": 0.24, "shift_with_the_hole_eV": {"r²SCAN": 0.67, "LAK": 0.79, "HSE06": 0.67}}, {"line": "In 3d of atom 14", "is": "a metal with a share of the trapped electrons", "neighbours": "O at 2.07, 2.14 and 2.18 Å; nearest metal In at 2.84 Å", "from_the_defect_Å": 3.03, "in_the_perfect_film": "O at 2.02, 2.04, 2.05 and 2.06 Å; nearest metal Ga at 3.21 Å", "moved_from_there_Å": 0.71, "s_electrons_gained_in_r²SCAN": 0.13, "initial-state_shift_in_r²SCAN_eV": -0.07, "of_which_the_change_from_the_perfect_film_eV": 0.23, "shift_with_the_hole_eV": {"r²SCAN": -0.56, "LAK": -0.59, "HSE06": -0.59}}, {"line": "In 3d of atom 9", "is": "a metal with a share of the trapped electrons", "neighbours": "O at 2.12, 2.15, 2.18 and 2.44 Å; nearest metal In at 2.84 Å", "from_the_defect_Å": 4.49, "in_the_perfect_film": "O at 2.07, 2.10, 2.10, 2.21, 2.30 and 2.50 Å; nearest metal Zn at 3.12 Å", "moved_from_there_Å": 0.6, "s_electrons_gained_in_r²SCAN": 0.09, "initial-state_shift_in_r²SCAN_eV": 0.15, "of_which_the_change_from_the_perfect_film_eV": 0.39, "shift_with_the_hole_eV": {"r²SCAN": -0.28, "LAK": -0.31, "HSE06": -0.34}}], "other_atoms_within_4_Å": {"columns": "the atom (and its neighbours), its distance from the defect in Å, its initial-state shift in r²SCAN, and the change in that from the perfect film, in eV", "rows": ["O 95 (GaZn2) 1.94 -0.52 -0.28", "Ga 53 (5 O, was 4 O) 2.26 -0.42 -0.34", "Ga 39 (5 O, was 4 O) 2.34 -0.40 -0.45", "O 155 (Ga2Zn) 2.45 -0.49 -0.32", "O 146 (InGaZn) 2.53 -0.18 0.02", "Zn 70 (5 O) 2.81 0.14 0.27", "Zn 64 (4 O, was 5 O) 2.98 0.08 0.22", "Ga 21 (5 O, was 4 O) 3.11 -0.04 -0.20", "O 97 (InGa2) 3.11 -0.48 -0.21", "O 83 (In2Ga) 3.11 -0.86 -0.65", "O 119 (InGa2) 3.23 -0.20 -0.24", "Zn 68 (4 O) 3.27 -0.66 0.02", "O 165 (InGa2Zn, was InGaZn) 3.33 -0.29 -0.27", "O 170 (InGaZn) 3.37 -0.24 -0.33", "O 167 (In2GaZn) 3.73 0.01 0.14", "In 2 (5 O) 3.81 -0.06 -0.29", "O 157 (InGa2Zn) 3.82 0.02 -0.32", "O 130 (In2Ga) 3.83 0.27 0.07", "Ga 25 (4 O) 3.90 0.01 0.09", "O 141 (In2Zn2) 3.93 -0.36 0.09"]}, "initial-state_shifts_in_r²SCAN_of_the_cell's_98_O_other_than_a_hydroxyl's": {"mean_change_from_the_perfect_film_of_the_12_within_4_Å_eV": -0.19, "greatest_eV": {"here": 1.15, "at_the_same_sites_in_the_perfect_film": 1.08}, "number_over_+0.8_eV": {"here": 3, "at_the_same_sites_in_the_perfect_film": 3}}, "rough_addition_to_the_shifts_beside_the_defect_if_it_were_alone,_with_no_background_or_free_carriers,_as_a_point_charge_in_the_film's_calculated_static_permittivity_eV": -0.21, "mean_seconds_for_one_hole_on_16_vCPUs,_with_the_last_two_starting_from_r²SCAN's_orbitals": {"the start in PBEsol": 344, "r²SCAN": 597, "LAK": 626, "HSE06": 3317}, "run_times": ["r²SCAN ground state, with core levels and field gradients, in VASP, 2 runs (171 to 172 atoms): 829 to 1,251 s each on 16 vCPUs (AMD EPYC, Intel Xeon).", "single points with a core hole in r²SCAN, then LAK, then HSE06, in VASP, 3 runs (172 atoms): 4,209 to 5,249 s each on 16 vCPUs (AMD EPYC, Intel Xeon).", "LAK ground state, with core levels and field gradients, in VASP (172 atoms): 1,668 s on 16 vCPUs (Intel Xeon).", "HSE06 ground state, with core levels and field gradients, in VASP (172 atoms): 3,264 s on 16 vCPUs (AMD EPYC)."]}